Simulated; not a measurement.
{"formula": "CaF2", "space_group": "Fm-3m", "property": "the bulk modulus, at the volume where the RPA's energy is least", "method": {"name": "the RPA on the bulk modulus, starting from the crystal as relaxed in r²SCAN", "program": "VASP 6.6.1; our DFT code", "by_quantity": ["bulk modulus: RPA"], "in_general": "Exact exchange plus correlation in the random-phase approximation (RPA), on r²SCAN's orbitals, at five volumes, without vibrations. The ground state's own method gives the curve's shape. Against measurements listed by Goldzak et al. (2022) and Levämäki et al. (2014), it missed on average by 2% for seven simple insulators, 4% for ten nonmagnetic transition metals and 7% for five soft metals. r²SCAN missed by 3, 8 and 6%. VASP gives the exchange and correlation energies, or our DFT code for a soft metal, and in a check the other repeats them. Our own scripts choose the cells, combine and extrapolate the runs, and fit the curve.", "caveats": ["The error is judged from the energies' scatter and their changes with the settings, and from the error of the volume, on which a modulus depends steeply. It leaves out the RPA's own error."]}, "notes": ["VASP calculated the energy by the RPA, with exact exchange, on r²SCAN's orbitals, at 10.98, 12.13, 13.41, 14.82 and 16.38 Å³ per atom.", "The error is judged from the energies' scatter and their changes with the settings, and from the error of the volume, on which a modulus depends steeply. It leaves out the RPA's own error. The calculations went as far as 125 k-points."], "structure": {"cell": {"a": 5.439}, "sites": [["Ca", "4a", 0, 0, 0], ["F", "8c", 0.25, 0.25, 0.25]], "relaxed_in": "r²SCAN", "starting_structure": "a measured one from the Crystallography Open Database"}, "values": {"bulk_modulus_by_the_RPA_in_GPa": 89}, "notes_on_the_results": {"notes": ["Bulk modulus by the RPA: 89 ± 5 GPa, at zero pressure and without vibrations. That is at 13.50 Å³ per atom, where its energy is least.", "From the same cells r²SCAN gives 90 GPa, at its own 13.41 Å³ per atom. The two methods' own moduli differ by no more than the error, so this doesn't settle which is the larger.", "At those volumes the RPA's energy lies 190, 48, 0, 30 and 119 meV per atom above the lowest of them, and r²SCAN's figures are 178, 41, 0, 34 and 127.", "r²SCAN's curve is scaled and tilted to fit the RPA's energies, which scatter about it by 1.0 meV per atom. The symmetry is kept, so nothing here tests whether the crystal is stable."], "on_the_method": {"uncertainty_of_the_calculation": {"bulk modulus": "5.0 GPa"}}}, "run_times": {"this_calculation": ["Our DFT code, r²SCAN relaxation in a fixed cell, 5 runs (3 atoms, 1,024 k-points, 1 step): 2 to 4 s each on 4 vCPUs (Intel Xeon), summing to 15 s."]}}